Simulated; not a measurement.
{"formula": "Eu2O2(SO4)", "space_group": "C2/c", "property": "sound speeds, the Debye temperature, and rough estimates of the thermal conductivity", "method": {"name": "Christoffel's equation for sound, starting from the crystal as relaxed in r²SCAN", "program": "VASP 6.6.1", "in_general": "The elastic constants, from strained cells in the ground state's own method, give the speeds and the Debye temperature. Cahill's model gives the conductivity of a glass, and Slack's formula a rough one for the crystal, with no scattering calculated and the anharmonicity guessed from Poisson's ratio. In our test on 51 measured crystals, with r²SCAN's elastic constants, Slack's was typically off by a factor of 2.6, either way. The ground state's own program gives the stresses. Our own scripts fit the elastic constants to them, and apply the published formulas.", "caveats": ["The ground state's runs didn't search the filling of the open d or f shell, so a state of lower energy, perhaps with a gap, may have been missed."]}, "structure": {"cell": {"a": 13.848, "b": 4.18, "c": 8.112, "beta": 107.45}, "sites": [["Eu", "8f", 0.1681, 0.0102, 0.0833], ["S", "4e", 0, 0.4473, 0.25], ["O", "8f", 0.0008, 0.2378, 0.3981], ["O", "8f", 0.0919, 0.355, 0.7956], ["O", "8f", 0.246, 0.4812, 0.623]], "relaxed_in": "r²SCAN", "starting_structure": "a measured one from the Crystallography Open Database"}, "values": {"longitudinal_sound_speed_of_a_polycrystal_in_km/s": null, "shear_sound_speed_of_a_polycrystal_in_km/s": null, "Debye_mean_of_the_sound_speeds_in_km/s": null, "highest_sound_speed_in_any_direction_in_km/s": null, "lowest_sound_speed_in_any_direction_in_km/s": null, "acoustic_impedance_of_a_polycrystal_in_MRayl": null, "Debye_temperature_from_the_elastic_constants_in_K": null, "least_lattice_thermal_conductivity_at_300_K_by_Cahill's_model_in_W/(m_K)": null, "lattice_thermal_conductivity_at_300_K_by_Slack's_formula_in_W/(m_K)": null}, "notes_on_the_results": {"notes": ["Sound, from the elastic constants by VASP's r²SCAN: not settled, since a strained cell's calculation failed."]}, "run_times": {"this_calculation": ["The learned potential PET-OMat, finite-difference Hessian to precondition DFT's relaxation, 5 runs (18 atoms): 14 to 19 s each on 4 vCPUs (Intel Xeon), summing to 82 s.", "VASP, r²SCAN relaxation in a fixed cell for the elastic constants (18 atoms, 1,008 k-points, spin-polarised, 3 steps): 4.2 h on 32 vCPUs (Intel Xeon).", "VASP, r²SCAN relaxation in a fixed cell for the elastic constants, unfinished (18 atoms, 1,008 k-points, spin-polarised): 5.0 h on 32 vCPUs (AMD EPYC).", "Together these used 293 vCPU-hours."]}}